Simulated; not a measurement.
{"formula": "Ni2Pd4Pt3", "space_group": "C2/m", "property": "Bader charges", "method": {"name": "r²SCAN, with Bader's analysis of the density", "program": "our DFT code", "known_error": "In our tests on over 100 crystals, our DFT code's and VASP's mean charges of an element differed by 0.01 e in the median, and by about 0.3 e at most, in perchlorates, where our DFT code's match a calculation with all the electrons."}, "notes": ["Sites are numbered by element in the order of the structure's list, and are given only where an element's atoms differ by 0.05 e or more.", "A Bader charge is not an oxidation state: in a salt it's usually smaller, and in an alloy it also counts how the atoms share the space.", "Our own script averages the atoms' charges, and gives any maximum of the density on a bond between two like atoms of a non-metal or metalloid to those atoms.", "Electrons between the atoms, as in an electride, count as an atom's unless the density has a maximum there.", "The values leave out spin–orbit coupling.", "The remaining notes are on the crystal's structure and ground state.", "r²SCAN can give a metal moments that are too large, or that the real one lacks, and can choose the wrong order."], "values": {"mean_charges_e": {"Ni": 0.49, "Pd": -0.01, "Pt": -0.32}, "charges_of_unlike_sites_e": {"Pt1": -0.27, "Pt2": -0.34}, "mean_basin_volumes_Å3": {"Ni": 10.4, "Pd": 14.5, "Pt": 16.8}}, "structure": {"cell": {"a": 11.656, "b": 3.862, "c": 6.057, "beta": 109.11}, "sites": [["Ni", "4i", 0.3339, 0, 0.0017], ["Pd", "4i", 0.2215, 0, 0.3241], ["Pd", "4i", 0.4466, 0, 0.6713], ["Pt", "2a", 0, 0, 0], ["Pt", "4i", 0.118, 0, 0.6872]], "relaxed_in": "r²SCAN", "starting_structure": "a calculated one from the Alexandria database"}, "ground_state": {"method": "r²SCAN", "program": "our DFT code", "energy_above_hull_meV_per_atom": 33, "magnetic_order": "ferromagnetic"}, "run_times": {"this_property": ["Our DFT code, r²SCAN single point with Bader charges (9 atoms, 864 k-points, spin-polarised): 1.7 min on 16 vCPUs (AMD EPYC)."]}}